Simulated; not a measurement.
{"formula": "La5Ru2Au2", "space_group": "Cmce", "property": "orbital make-up of the electronic states", "method": {"name": "r²SCAN, with Löwdin's projections of the states", "program": "our DFT code", "known_error": "In our tests on 61 crystals, our DFT code and VASP agreed within 0.05 eV on a centre and 1 point on a share nine times in ten, but another choice of orbitals often changes a share by 10 to 60% of itself, and typically moves a centre by 0.1 eV, or by 0.3 for an early metal's d and 0.7 for a metal's p."}, "notes": ["Our DFT code projects the states on free atoms' orbitals, made orthogonal by Löwdin's method, and our own script averages over energy, so counts and shares are approximate.", "A shell's centre is the mean energy of the middle 80% of its filled states, over all its element's atoms, and its marks are the means around their 10% and 90% points. Its count includes its share of the bonds, so a formally empty shell has one too.", "Energies are from the Fermi level, and states are counted down to −12 eV, or −17 for La 5d. A shell may have gaps between its marks, so its centre is a mean and needn't be a level. Weight in a distant band can pull a mark far out, and the centre too.", "Densities of states are of both spins, and are converged to about 5%, except beside narrow peaks and in dips. Those at the Fermi level are averaged over about 0.1 eV, so beside a steep edge they take in its tail.", "The rest of the states lies in shells that aren't named, such as most elements' outer s, or in no orbital, as between the atoms. Most metals' empty p shells aren't projected on, so their neighbours' counts and shares take in part of that weight.", "The d shell of La is wide enough to take in part of the neighbours' states, so its weight in the filled states and at the Fermi level can be too high.", "The f shell of La is empty in the free atom, so its count is mixed in from other states, and its weight in the filled states and at the Fermi level depends much on the projection.", "These states are calculated without spin–orbit coupling, which would split Au 5d."], "structure": {"cell": {"a": 15.43, "b": 7.943, "c": 7.866}, "sites": [["La", "4a", 0, 0, 0], ["La", "16g", 0.1251, 0.1727, 0.3304], ["Ru", "8f", 0, 0.1422, 0.6409], ["Au", "8d", 0.2111, 0, 0]], "relaxed_in": "r²SCAN", "starting_structure": "a calculated one from the Alexandria database"}, "values": {"filled_shells": {"La 5d": {"electrons_per_atom": 2.1, "centre_eV": -2.05, "lower_mark_eV": -4.7, "upper_mark_eV": -0.4}, "La 4f": {"electrons_per_atom": 0.2, "centre_eV": -1.64, "lower_mark_eV": -3.9, "upper_mark_eV": -0.4}, "Ru 4d": {"electrons_per_atom": 7.4, "centre_eV": -1.87, "lower_mark_eV": -2.6, "upper_mark_eV": -1.0}, "Au 5d": {"electrons_per_atom": 9.6, "centre_eV": -4.97, "lower_mark_eV": -5.2, "upper_mark_eV": -4.6}}, "states_at_the_fermi_level_per_eV_per_atom": 0.52, "mean_states_per_eV_per_atom_in_ranges_from_the_fermi_level": {"−1.5 to 0 eV": 0.84, "−0.3 to 0 eV": 0.49, "0 to 0.3 eV": 0.78, "0 to 1.5 eV": 1.04}, "shares_at_the_fermi_level_percent": {"La 5d": 62, "Ru 4d": 9, "La 4f": 7, "Au 5d": 2, "the rest": 21}, "states_at_the_fermi_level_per_eV_per_atom_of_its_element": {"La 5d": 0.58, "La 4f": 0.061, "Ru 4d": 0.21, "Au 5d": 0.038}}, "ground_state": {"method": "r²SCAN", "program": "our DFT code", "energy_above_hull_meV_per_atom": 30, "magnetic_order": "none"}, "notes_on_the_results": {"notes": ["Within 1.5 eV of the Fermi level the density of states, per eV and atom and averaged over about 0.1 eV, is highest (1.76) at −1.35 eV. It stays above half of that from −2.88 to −1.23 eV, which reaches beyond those 1.5 eV. Within 1.5 eV of the Fermi level it is lowest (0.49) at −0.15 eV."]}, "run_times": {"this_property": ["Our DFT code, r²SCAN single point with density of states (18 atoms, 5×5×5 k-mesh, 900-point k-mesh for the density of states): 3.8 min on 16 vCPUs (Intel Xeon)."]}}